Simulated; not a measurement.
{"fragment": "Rh(acac)3", "formula": "RhC15H21O6", "covered_by": "Si*, 16 in the cell, or 10.2 a nm²", "abbreviations": {"acac": "acetylacetonate, C5H7O2"}, "face": "Rh(111)", "about": "Part of a network of reactions for the thermal atomic layer deposition of Rh on itself. The slab was cut from the crystal at rev-vdW-DF2's lattice (a = 3.811 Å), and is 6.6 Å thick, with its lowest 50% of atoms held. In rev-vdW-DF2's tests of this slab with Cl, CO and an adatom, a finer k-mesh than the energies' moved an energy of adsorption by up to 0.01 eV (0.6%), a wider cell (where the site was the same) by 0.04 eV (2.1%), and more held layers by 0.06 eV (3.0%), where the percentages are of those energies' mean size. The clean slab has no moment in rev-vdW-DF2, but r²SCAN+rVV10 has a magnetic state that is 3 meV an atom lower, which isn't used.", "method": "Plane-wave PAW DFT in our DFT code. rev-vdW-DF2 made the structures and vibrations, from starts that learned potentials proposed, and r²SCAN+rVV10, optB88-vdW and RPBE are single points on those structures. optB88-vdW is close kin to rev-vdW-DF2, so their agreement shows little. RPBE has no dispersion, so it binds large fragments too weakly, to the slab and to each other. A star marks what is adsorbed. Energies are electronic, with no zero-point energy unless they say so. PET-MAD ran with D3 dispersion. The slab is Rh100, with its lowest 50 atoms held, in a cell of 1.57 nm² by 30 Å, with a dipole correction. Its k-mesh is 2×2 shifted for structures and 3×3 for energies, which are extrapolated from a Gaussian smearing of 0.2 eV. Each energy had a search for lower electronic states. rev-vdW-DF2's also tested for a magnet, and the other methods have spin only where it found one. In a bond or a structure the slab's atoms are marked (s) and the layer's (l), and z is from the slab's highest atom under the layer alone. Atoms count as bonded within 1.22 times the sum of their covalent radii plus 0.1 Å, and hollows of different stacking aren't told apart. Wavenumbers are with the slab held still, so by the reduced mass the stretch of a bond to one of its atoms is too low, by up to about half where that atom is much the lighter. The layer is held still too, so the stretch of a heavy atom's bond to one of its light atoms can be several times too low. The layer serves as the surface. Its atoms stay near their places in the lowest arrangement found in which all touch the slab, and none of the slab's moves by over about 1.8 Å. Each energy is taken against that layer alone. Whatever the equation names is added to the whole layer. Whether such a layer would form, or last at a process's temperature, isn't tested here.", "the_layer_alone_in_rev-vdW-DF2": {"copies_by_their_bonds": {"Si to 3 Rh": 16}, "contacts_of_bonding_length_between_copies": {"Si–Si": 19}}, "known_errors": ["Against 9 binding energies of H, O and small molecules on Ru, Rh and Ir, derived from measurements, the mean absolute error was 0.33 eV (29% of the mean size) in rev-vdW-DF2, 0.49 (43%) in r²SCAN+rVV10, 0.33 (29%) in optB88-vdW and 0.29 (25%) in RPBE. In rev-vdW-DF2, all of them were too strong. RPBE's error is mostly that of NH₃ and two alkanes, which it binds too weakly or not at all. In rev-vdW-DF2, 7 differences between them of over 0.2 eV (0.61 on average) were 25% off, and 100% had the right sign. So rev-vdW-DF2 missed our pass mark (0.2 eV and 25%, with differences under 50% off and 85% right in sign). Trends between faces are barely tested. No measured case had a halogen, a precursor or a large ligand, or was on Mo or a compound.", "In all 26 whole reactions that were checked against tabulated enthalpies (of metal halides, carbonyls and RuO₄), all four methods put the way from the gaseous precursor to the film too far uphill, by a mean 1.6 to 1.9 eV a molecule (47% to 57% of the mean size). Their spread doesn't show this error, and how it's shared among the steps is unknown.", "That check is of clean faces. Among spectators only two values were checked, water's binding among O on Ru and CO's barrier to burning among O on Rh (with 0.44 of a layer, against the measured 0.5), and the mean absolute error was 0.18 eV (20% of the mean size) in rev-vdW-DF2, 0.33 (37%) in r²SCAN+rVV10, 0.18 (21%) in optB88-vdW and 0.27 (30%) in RPBE. These are too few for a pass.", "A lower arrangement may exist. A fragment that is no step's reactant has seldom had such a start.", "Of 161 random states and tops on covered faces, a search twice as long from another seed found one lower by over 0.1 eV for 29 (18%), by 1.12 eV at most, and only a higher one for 25. It found one for 1 of the 2 that had none.", "In 14 random cases with no spin in the narrower cells, VASP's r²SCAN+rVV10 gave the saddles' heights over their two ends within 0.008 eV of this program's on average (1.0% of their mean size), and 0.04 eV at worst."], "search": "The learned potential PET-MAD relaxed 112 starts, and then 96 changes to the lowest. The starts brought the free molecule down onto the layer, so a lower form may lie behind a barrier. Another learned potential relaxed the lowest again, with more starts. DFT relaxed 5 of the proposed structures. The given state is from one that PET-MAD relaxed from a like case's state.", "reaction": "Rh(acac)3(g) → Rh(acac)3*", "its_energy_eV": {"covered": {"rev-vdW-DF2": -2.17, "r²SCAN+rVV10": -3.11, "optB88-vdW": -2.25, "RPBE": 0.8, "range": "3.91 eV, 188% of their mean size (0.94 eV without RPBE)", "signs": "differ, but only by RPBE's"}, "clean": {"rev-vdW-DF2": -2.44, "r²SCAN+rVV10": -3.27, "optB88-vdW": -2.52, "RPBE": 1.55}}, "rise_from_the_clean_face_eV": {"rev-vdW-DF2": 0.27, "r²SCAN+rVV10": 0.17, "optB88-vdW": 0.27, "RPBE": -0.76, "range": "1.03 eV, 280% of their mean size (0.10 eV without RPBE)", "signs": "differ, but only by RPBE's"}, "in_rev-vdW-DF2": {"bonded": "Rh to 1 Si; C to 1 Si (×4); O to 1 Si (×2)", "bonded_on_the_clean_face": "C to 1 Rh (×5); O to 1 Rh (×3)", "bonds_to_the_slab_Å": {"Rh1–Si(l)": [3.03], "C6–Si(l)": [1.95], "O7–Si(l)": [1.94], "C8–Si(l)": [2.04], "C36–Si(l)": [1.99], "C38–Si(l)": [1.95], "O43–Si(l)": [1.81]}, "own_bonds_Å": {"C2–C6": 1.52, "Rh1–O7": 2.06, "C6–O7": 1.43, "C6–C8": 1.54, "C8–C10": 1.47, "C10–C11": 1.5, "Rh1–O15": 2.06, "C10–O15": 1.27, "C16–C20": 1.51, "Rh1–O21": 2.0, "C20–O21": 1.28, "C20–C22": 1.41, "C22–C24": 1.4, "C24–C25": 1.51, "Rh1–O29": 2.02, "C24–O29": 1.28, "C30–C34": 1.5, "Rh1–O35": 2.09, "C34–O35": 1.26, "C34–C36": 1.49, "C36–C38": 1.54, "C38–C39": 1.52, "Rh1–O43": 2.01, "C38–O43": 1.45}, "bader_charge_e": -2.79, "bader_charges_e": {"Rh1": 1.31, "C2": 0.02, "C6": -0.1, "O7": -1.15, "C8": -0.51, "C10": 0.82, "C11": -0.0, "O15": -1.07, "C16": 0.02, "C20": 0.74, "O21": -1.04, "C22": -0.06, "C24": 0.73, "C25": 0.02, "O29": -1.06, "C30": -0.0, "C34": 0.82, "O35": -1.05, "C36": -0.55, "C38": -0.13, "C39": 0.02, "O43": -1.2}, "work_function_eV": {"the_layer_alone": 5.13, "with_it": 3.31}, "structure_Å": "Rh1 0.00 0.00 4.86; C2 -0.66 3.51 4.55; H3 -0.37 3.11 5.53; H4 -1.75 3.50 4.46; H5 -0.31 4.56 4.48; C6 -0.04 2.68 3.43; O7 -0.60 1.36 3.45; C8 1.50 2.67 3.51; H9 1.87 3.59 3.99; C10 2.27 1.51 4.00; C11 3.67 1.78 4.47; H12 4.28 0.87 4.40; H13 3.59 2.07 5.53; H14 4.15 2.61 3.92; O15 1.87 0.31 4.05; C16 -3.46 0.37 7.32; H17 -3.79 -0.68 7.30; H18 -4.07 0.91 6.59; H19 -3.62 0.79 8.32; C20 -2.01 0.45 6.90; O21 -1.78 -0.11 5.77; C22 -1.08 1.10 7.72; H23 -1.45 1.49 8.67; C24 0.28 1.32 7.44; C25 1.14 2.05 8.45; H26 0.60 2.27 9.37; H27 1.49 3.00 8.00; H28 2.03 1.45 8.67; O29 0.91 0.99 6.37; C30 1.94 -3.81 5.12; H31 2.36 -3.61 6.11; H32 2.74 -3.80 4.36; H33 1.49 -4.82 5.08; C34 0.93 -2.76 4.76; O35 0.80 -1.80 5.56; C36 0.19 -2.96 3.49; H37 0.09 -4.06 3.33; C38 -1.19 -2.30 3.38; C39 -2.15 -2.74 4.48; H40 -3.09 -2.18 4.42; H41 -2.38 -3.81 4.34; H42 -1.71 -2.60 5.48; O43 -1.01 -0.87 3.36; Si(l) -0.68 0.18 1.92; Si(l) -0.57 3.27 1.65; Si(l) 2.21 2.95 1.62; Si(l) 1.05 -2.51 1.75; Si(l) -1.91 -2.54 1.58"}, "run_times": ["a search for a fragment's layers with the learned potential PET-MAD (133 atoms): 6,800 s on 16 vCPUs (Intel Xeon).", "anneals by molecular dynamics, and relaxations with a learned potential, and not DFT (116 atoms): 136 s on one shared H100.", "relaxations with a learned potential, and not DFT, 2 runs (116 to 159 atoms): 2 to 52 s each on one shared H100.", "rev-vdW-DF2 relaxation of a slab in our DFT code, 9 runs (116 to 159 atoms): 105 to 3,848 s each on 16 vCPUs (AMD EPYC, Intel Xeon).", "rev-vdW-DF2 single point on a slab in our DFT code, with a search for lower electronic states, 3 runs (116 atoms): 70 to 1,381 s each on 16 vCPUs (AMD EPYC, Intel Xeon).", "a search for a fragment's poses with the learned potential PET-MAD (159 atoms): 3,028 s on 16 vCPUs (AMD EPYC).", "r²SCAN+rVV10 single point on a slab in our DFT code, with a search for lower electronic states, 2 runs (116 to 159 atoms): 484 to 1,582 s each on 16 vCPUs (AMD EPYC, AMD EPYC 9755).", "optB88-vdW single point on a slab in our DFT code, with a search for lower electronic states, 2 runs (116 to 159 atoms): 119 to 427 s each on 16 vCPUs (AMD EPYC, AMD EPYC 9755).", "RPBE single point on a slab in our DFT code, with a search for lower electronic states, 2 runs (116 to 159 atoms): 180 to 387 s each on 16 vCPUs (AMD EPYC 9755, Intel Xeon).", "a run of our DFT code that needed more memory (159 atoms): 383 s on 16 vCPUs (Intel Xeon).", "rev-vdW-DF2 single point on a slab in our DFT code, with a search for lower electronic states (159 atoms): 648 s on 32 vCPUs (AMD EPYC).", "rev-vdW-DF2 force constants of an adsorbate by finite differences in our DFT code, 8 runs (159 atoms): 3,382 to 5,004 s each on 16 vCPUs (AMD EPYC 9755)."]}